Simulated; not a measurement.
{"formula": "HoN", "space_group": "Fm-3m", "property": "electronic permittivity and Born charges", "method": {"name": "HSE06 perturbation theory, with the ions held, on the structure from r²SCAN", "program": "our DFT code", "known_error": "In our tests of HSE06 on 19 crystals without moments, the electronic permittivity was typically 2% from the measured one, and at worst 35% too low, but no tested crystal had 4f in the core."}, "notes": ["The indices and the reflectance, at normal incidence, hold well below the gap and above the vibrations, and the polarisability is by Clausius and Mossotti's relation.", "The structure's stability wasn't tested in HSE06.", "The remaining notes are on the crystal's structure and ground state.", "Ho is calculated as trivalent, with its 4f electrons held in the core, so their moment and levels are left out. Its PAW file is pslibrary's, regenerated with an added f projector that was set by agreement with VASP."], "caution": "Some of these results are doubtful; see the notes after them.", "values": {"electronic_permittivity": 8.52, "refractive_index": 2.92, "principal_refractive_indices": [2.919, 2.919, 2.919], "birefringence": 0.0, "reflectance_below_the_gap": 0.24, "electronic_polarisability_Å3_per_formula_unit": 4.87, "electronic_permittivity_tensor": [[8.52, 0, 0], [0, 8.52, 0], [0, 0, 8.52]], "born_charges_e": [{"site": "Ho", "mean": 4.27}, {"site": "N", "mean": -4.27}]}, "structure": {"cell": {"a": 4.852}, "sites": [["Ho", "4a", 0, 0, 0], ["N", "4b", 0.5, 0.5, 0.5]], "relaxed_in": "r²SCAN", "starting_structure": "a measured one from the Crystallography Open Database"}, "ground_state": {"method": "r²SCAN", "program": "our DFT code", "energy_above_hull_meV_per_atom": 0, "magnetic_order_without_4f_moments": "none"}, "notes_on_the_results": {"notes": ["Where the gap without exact exchange is narrow or closed, as it is here, HSE06's electronic permittivity can be far off.", "The remaining notes are on the crystal's structure and ground state.", "In r²SCAN, a gap as narrow as this crystal's is often half the real one, or less."]}, "run_times": {"this_property": ["Our DFT code, HSE06 single point (2 atoms, 7×7×7 k-mesh): 8 s on 16 vCPUs (AMD EPYC).", "Our DFT code, HSE06 DFPT permittivity and Born charges with their ground state (2 atoms, 7×7×7 k-mesh, 10×10×10 k-mesh for the field's response in a reduced basis, 12×12×12 k-mesh for the sum of the electric susceptibility, 4×4×4 k-mesh for the exact exchange in that response): 82 s on 16 vCPUs (AMD EPYC).", "Together these used 24 vCPU-minutes."]}}